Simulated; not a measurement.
{"material": "amorphous ZrO₂", "defect": "Te in place of Zr", "method": "These results are calculated by density functional theory, in the hybrid HSE06 unless a key names another functional. The film is modelled by 6 periodic cells, with no surface, which were chosen from 12 for a low energy and a wide gap. First the learned potential PET-MAD-S 1.6 quenched them from the melt at about 70 K/ps, with springs to keep hot anions from pairing. r²SCAN then aged each by keeping whichever of over 100 local disturbances lowered it, and r²SCAN+rVV10 relaxed it to zero stress. Plain r²SCAN then relaxed its atoms once more. Each site is a random Zr atom of a cell. The film only relaxes about the defect, and isn't melted or annealed with it, so an impurity that was there during growth may be bonded otherwise. Our plane-wave PAW DFT code relaxed each charge at fixed volume and spin, first in r²SCAN (500 eV) from distorted starts and from the neighbouring charges' structures, and then in HSE06 (450 eV) from the best of those, at Γ. Spin–orbit coupling and zero-point motion are left out. Charged cells have Kumagai and Oba's correction, and vertical levels that of Gake et al., both in our own code, with the film's dielectric constants from perturbation theory in r²SCAN, at Γ in one to three of its cells.", "known_error": "In our tests, mostly on vacancies, H and main-group guests in oxides and nitrides, a site's thermodynamic level in HSE06 moved by 0.05 eV in VASP at the same structures (root mean square), by 0.2 in a cell four times as large, and by 0.2 with 60% more starts, which moved a mean of six sites by 0.1. Most hardly moved, and a few by 1 eV or more. Those starts moved HSE06's vertical levels by 0.4 eV, and formation energies in both HSE06 and r²SCAN by 0.2, apart from two sites in Si₃N₄. Where we compared them, HSE06's gaps of such cells lay from about 1.5 eV under measured ones (SiO₂ and AlN) to about 1 over (Nb₂O₅), so whether a level near an edge is in a real film's gap isn't settled.", "check_against_measurements": "In HSE06, eleven vertical levels in amorphous oxides were 0.9 eV from measured absorption, photoemission and detrapping energies (root mean square), which misses our bar of 0.6, though an absorption also has the attraction that these leave out. The error in a change was 1.2 eV, against 2.1 for predicting none. HSE06's thermodynamic levels in two silicate glasses failed against redox potentials in melts: under 80% of pairs were in order, and changes were worse than predicting none. A melt compensates each charge and these cells don't, and the errors follow the defect's charge, by about 1 eV for each unit.", "definitions": "A level is the Fermi level at which two relaxed charges are equal in energy, whatever barrier lies between them. A vertical level keeps the atoms of its first charge, and has no attraction between electron and hole. Each method's edges are its own highest filled and lowest empty levels of the same cell with nothing added. They can be tail states, and they and the film's own traps can lie on the miscoordinated atoms that a fast quench leaves. U is the level at which a charge gains an electron less that at which it loses one. It is given only at sites where every carrier is on or beside the defect, and the spin on the Te changes in both steps with no bond between anions made or broken, so its mean needn't be the difference of the mean levels. A carrier counts as spread if under about half of it lies in a sphere of 15 atoms' volume. So small a cell can't hold a shallow, hydrogen-like state. A state with no unpaired electron is spin-restricted. Each method has its own state of each charge, which is the lowest that it found, except that one with a spread carrier has to be 0.7 eV lower to count, and one with a carrier trapped elsewhere 0.5 eV. Charges that weren't tried can be lower, as the film itself can trap further carriers. A bond is any contact within 0.45 Å of the covalent radii's sum that no third atom bridges at over 80°. Formation energies have the Fermi level at the method's own valence edge, and exchange atoms with trigonal Te and ω-Zr. They leave out what the glass itself gained, where undoing the defect shows a gain. If the Te held all the change, its formal valence would be the charge plus 4. An atom's spin or share is that in its Voronoi cell.", "charges_tried": ["+2", "+1", "0", "−1"], "site": "3 of 6", "place_angstrom": [4.59, 8.38, 1.72], "bonds_of_the_Zr_that_was_there_in_r2scan": "O at 2.05, O at 2.07, O at 2.09, O at 2.13, O at 2.18, O at 2.29, O at 2.33 Å", "the_host_cells_atoms_by_number_of_bonds_in_r2scan": {"O": {"2": 2, "3": 44, "4": 26}, "Zr": {"5": 1, "6": 14, "7": 17, "8": 4}}, "structure_before_relaxing_made_from_the_r2scan_host": {"lattice_angstrom": [[10.934, -0.122, 0.162], [-0.114, 11.28, 0.072], [0.161, 0.07, 10.862]], "positions_angstrom": {"O1": [3.13, 9.31, 3.2], "O2": [2.6, 5.38, 9.8], "O3": [5.47, 4.79, 5.38], "O4": [10.8, 6.61, 10.31], "O5": [4.55, 7.03, 3.26], "O6": [2.62, 10.76, 8.12], "O7": [4.6, 0.75, 9.43], "O8": [3.43, 4.46, 2.07], "O9": [6.38, 7.21, 7.99], "O10": [10.29, 1.44, 11.53], "O11": [7.09, 6.42, 3.68], "O12": [6.81, 1.28, 4.74], "O13": [9.45, -0.11, 6.65], "O14": [0.7, 9.49, 3.93], "O15": [7.52, 9.7, 7.96], "O16": [8.4, 7.69, 9.93], "O17": [2.09, 2.19, 8.44], "O18": [2.09, 0.56, 2.9], "O19": [9.95, 2.79, 7.47], "O20": [8.09, 10.7, 4.19], "O21": [4.83, 9.09, 8.9], "O22": [7.8, 10.85, 10.19], "O23": [1.36, 7.56, 6.01], "O24": [4.35, 2.72, 0.36], "O25": [3.5, 4.63, 7.32], "O26": [9.49, 7.07, 3.08], "O27": [10.01, 9.75, 10.71], "O28": [7.24, 2.45, 10.12], "O29": [2.85, 8.97, 0.73], "O30": [9.56, 6.37, 6.43], "O31": [8.59, 5.69, 1.14], "O32": [11.3, 3.45, 9.98], "O33": [6.01, 9.33, 2.89], "O34": [0.92, 5.54, 1.14], "O35": [10.4, 11.09, 2.65], "O36": [4.42, 11.37, 4.52], "O37": [10.81, 5.21, 4.39], "O38": [1.76, 3.09, 3.58], "O39": [4.76, 0.81, 1.92], "O40": [8.69, 3.93, 5.16], "O41": [4.44, 7.04, 6.27], "O42": [0.84, 10.7, 6.16], "O43": [-0.87, 3.77, 2.12], "O44": [10.79, 1.36, 4.8], "O45": [3.03, 5.32, 4.55], "O46": [4.48, 3.01, 3.83], "O47": [6.97, 3.86, 3.37], "O48": [7.43, 1.69, 7.17], "O49": [7.08, 4.29, 7.31], "O50": [3.61, 6.7, 0.73], "O51": [1.58, 7.08, 3.39], "O52": [0.49, 8.33, 1.2], "O53": [8.52, -2.15, 1.88], "O54": [2.6, 1.38, 5.91], "O55": [9.32, 8.7, 5.12], "O56": [7.27, 0.68, 1.59], "O57": [3.28, 9.25, 5.98], "O58": [-0.09, 0.63, 8.6], "O59": [2.0, -0.06, 10.96], "O60": [5.85, 5.12, 1.22], "O61": [8.75, 4.98, 9.45], "O62": [4.89, 2.57, 6.55], "O63": [2.16, 8.43, 9.18], "O64": [5.61, 5.13, 9.49], "O65": [1.75, 2.48, 11.95], "O66": [5.15, 10.12, 0.27], "O67": [11.18, 5.35, 8.0], "O68": [6.61, 9.12, 5.47], "O69": [5.36, 10.92, 7.0], "O70": [6.27, 7.72, 11.27], "O71": [10.48, 8.63, 8.12], "O72": [1.26, 3.57, 6.27], "Zr73": [6.75, 3.14, 5.47], "Zr74": [9.7, 6.71, 8.46], "Zr75": [10.09, 10.6, 4.74], "Zr76": [8.11, 3.04, 8.47], "Zr77": [9.52, 7.8, 0.93], "Zr78": [0.22, 1.96, 2.57], "Zr79": [1.01, 1.56, 10.16], "Zr80": [1.61, 5.07, 3.0], "Zr81": [6.15, 0.06, 3.25], "Zr82": [8.96, -0.27, 1.03], "Zr83": [0.53, 1.47, 6.7], "Zr84": [10.26, 4.59, 0.39], "Zr85": [1.49, 9.95, 1.99], "Zr86": [1.77, 4.26, 8.33], "Zr87": [3.31, 3.48, 5.48], "Zr88": [4.24, 4.82, 10.97], "Zr89": [5.41, 5.53, 7.36], "Zr90": [6.99, 5.89, -0.26], "Zr91": [7.69, 8.39, 3.82], "Zr92": [8.64, 5.02, 3.35], "Zr93": [4.13, 0.97, 7.46], "Zr94": [3.44, 10.21, 9.93], "Zr95": [5.26, 5.06, 3.3], "Zr96": [5.36, 8.72, 6.94], "Zr97": [3.38, 2.28, 2.22], "Zr98": [1.96, 7.23, 10.82], "Zr99": [10.34, 4.45, 6.24], "Zr100": [7.32, 11.15, 6.26], "Zr101": [2.62, 10.86, 4.73], "Zr102": [10.79, 7.36, 4.73], "Zr103": [9.37, 10.25, 8.75], "Zr104": [3.12, 7.51, 4.69], "Zr105": [1.57, 9.12, 7.35], "Zr106": [6.62, 9.15, 9.83], "Zr107": [5.93, 1.19, 10.98], "Te108": [4.59, 8.38, 1.72]}}, "gap_in_hse06_ev": 5.15, "gap_in_r2scan_ev": 3.99, "levels": [{"charges": "+2/+1", "above_valence_edge_in_hse06_ev": 2.52, "below_conduction_edge_in_hse06_ev": 2.63, "above_valence_edge_in_r2scan_ev": 1.6}, {"charges": "+1/0", "above_valence_edge_in_hse06_ev": 1.73, "below_conduction_edge_in_hse06_ev": 3.41, "above_valence_edge_in_r2scan_ev": 1.1}, {"charges": "0/−1", "above_valence_edge_in_hse06_ev": 4.33, "below_conduction_edge_in_hse06_ev": 0.81, "above_valence_edge_in_r2scan_ev": 3.6}, {"charges": "+2/0", "above_valence_edge_in_hse06_ev": 2.12, "below_conduction_edge_in_hse06_ev": 3.02, "above_valence_edge_in_r2scan_ev": 1.35}], "vertical_levels": [{"from_charge": "+2", "to_charge": "+1", "above_valence_edge_in_hse06_ev": 4.27, "below_conduction_edge_in_hse06_ev": 0.88}, {"from_charge": "+1", "to_charge": "+2", "above_valence_edge_in_hse06_ev": 0.95, "below_conduction_edge_in_hse06_ev": 4.2}, {"from_charge": "+1", "to_charge": "0", "above_valence_edge_in_hse06_ev": 2.81, "below_conduction_edge_in_hse06_ev": 2.33}, {"from_charge": "0", "to_charge": "+1", "above_valence_edge_in_hse06_ev": 0.73, "below_conduction_edge_in_hse06_ev": 4.41}, {"from_charge": "−1", "to_charge": "0", "above_valence_edge_in_hse06_ev": 2.55, "below_conduction_edge_in_hse06_ev": 2.59}], "u_by_charge_in_hse06_ev": {"+1": -0.78, "0": 2.6}, "states_in_hse06": [{"charge": "+2", "unpaired_electrons": 0, "lowest_of_the_charges_tried_at_fermi_levels": "below 2.12 eV", "formation_energy_in_r2scan_ev": 6.26, "correction_included_in_hse06_ev": 0.23, "bonds_of_the_added_Te": "O at 1.92, O at 1.92, O at 1.96, O at 1.98, O at 1.98, O at 2.00, O at 2.46 Å", "unpaired_electrons_tried_in_either_method": [0], "starts": {"HSE06": 2, "r²SCAN": 7}, "largest_force_ev_per_angstrom": 0.023, "relaxed_positions_of_atoms_that_moved_over_0.15_angstrom": {"O1": [3.26, 9.09, 2.92], "O7": [4.67, 0.61, 9.54], "O9": [6.4, 7.23, 7.77], "O14": [0.86, 9.6, 3.92], "O15": [7.62, 9.82, 8.14], "O16": [8.25, 7.54, 9.95], "O22": [7.24, 11.0, 10.51], "O27": [9.53, 9.76, 10.54], "O28": [7.23, 2.64, 10.14], "O29": [2.56, 8.92, 0.62], "O36": [4.37, 11.29, 4.4], "O50": [3.69, 6.89, 0.74], "O52": [0.28, 8.45, 1.14], "O56": [7.32, 0.87, 1.74], "O57": [3.23, 9.27, 5.84], "O66": [4.88, 9.72, 0.5], "O70": [6.37, 7.7, 11.54], "Zr77": [9.37, 7.78, 0.97], "Zr103": [9.54, 10.2, 8.53], "Zr107": [6.02, 1.31, 10.98]}}, {"charge": "+1", "unpaired_electrons": 1, "carriers": "on or beside the defect", "formation_energy_in_r2scan_ev": 7.86, "correction_included_in_hse06_ev": 0.08, "bonds_of_the_added_Te": "O at 1.91, O at 2.01, O at 2.09, O at 2.11, O at 2.11, O at 2.17 Å", "atoms_with_most_spin": [{"atom": "Te108", "spin": 0.24}, {"atom": "O70", "spin": 0.13, "from_the_added_atom_angstrom": 2.1, "bonds": "Zr at 2.11, Te at 2.11, Zr at 2.15 Å"}, {"atom": "O29", "spin": 0.13, "from_the_added_atom_angstrom": 2.2, "bonds": "Zr at 2.07, Zr at 2.11, Te at 2.17, Zr at 2.23 Å"}, {"atom": "O33", "spin": 0.13, "from_the_added_atom_angstrom": 2.0, "bonds": "Te at 2.01, Zr at 2.11, Zr at 2.20 Å"}], "unpaired_electrons_tried_in_either_method": [1], "starts": {"HSE06": 2, "r²SCAN": 11}, "largest_force_ev_per_angstrom": 0.007, "relaxed_positions_of_atoms_that_moved_over_0.15_angstrom": {"O1": [3.15, 9.17, 3.12], "O66": [5.18, 10.28, 0.14]}}, {"charge": "0", "unpaired_electrons": 0, "carriers": "on or beside the defect", "lowest_of_the_charges_tried_at_fermi_levels": "above 2.12 eV and below 4.33 eV", "formation_energy_in_r2scan_ev": 8.95, "bonds_of_the_added_Te": "O at 1.93, O at 2.04, O at 2.05, O at 2.16, O at 2.40, O at 2.47 Å", "unpaired_electrons_tried_in_either_method": [0, 2], "starts": {"HSE06": 1, "r²SCAN": 19}, "largest_force_ev_per_angstrom": 0.029, "relaxed_positions_of_atoms_that_moved_over_0.15_angstrom": {"O29": [2.69, 9.0, 0.63], "O66": [5.2, 10.29, 0.09]}}, {"charge": "−1", "unpaired_electrons": 1, "carriers": "on or beside the defect", "lowest_of_the_charges_tried_at_fermi_levels": "above 4.33 eV", "formation_energy_in_r2scan_ev": 12.55, "correction_included_in_hse06_ev": 0.03, "bonds_of_the_added_Te": "O at 1.95, O at 2.10, O at 2.17, O at 2.31 Å", "atoms_with_most_spin": [{"atom": "Te108", "spin": 0.55}], "unpaired_electrons_tried_in_either_method": [1], "starts": {"HSE06": 1, "r²SCAN": 18}, "largest_force_ev_per_angstrom": 0.046, "relaxed_positions_of_atoms_that_moved_over_0.15_angstrom": {"O1": [2.96, 9.3, 3.36], "O5": [4.49, 6.99, 3.4], "O14": [0.53, 9.44, 3.85], "O33": [6.02, 9.36, 3.06], "O66": [5.25, 10.3, 0.07], "O70": [6.24, 7.63, 10.83], "Te108": [4.86, 8.1, 1.85]}}]}